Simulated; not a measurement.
{"formula": "Ba3Ni2Sb4", "space_group": "C2/m", "property": "orbital make-up of the electronic states", "method": {"name": "r²SCAN+rVV10, with Löwdin's projections of the states", "program": "our DFT code", "known_error": "In our tests on 61 crystals, our DFT code and VASP agreed within 0.05 eV on a centre and 1 point on a share nine times in ten, but another choice of orbitals often changes a share by 10 to 60% of itself, and typically moves a centre by 0.1 eV, or by 0.3 for an early metal's d and 0.7 for a metal's p."}, "notes": ["Our DFT code projects the states on free atoms' orbitals, made orthogonal by Löwdin's method, and our own script averages over energy, so counts and shares are approximate.", "A shell's centre is the mean energy of the middle 80% of its filled states, over all its element's atoms, and its marks are the means around their 10% and 90% points. Its count includes its share of the bonds, so a formally empty shell has one too.", "Energies are from the Fermi level, and states are counted down to −12 eV, or −17 for Ba 5p, Sb 5s and Sb 5p. A shell may have gaps between its marks, so its centre is a mean and needn't be a level. Weight in a distant band can pull a mark far out, and the centre too.", "Densities of states are of both spins, and are converged to about 5%, except beside narrow peaks and in dips. Those at the Fermi level are averaged over about 0.1 eV, so beside a steep edge they take in its tail.", "The rest of the states lies in shells that aren't named, such as most elements' outer s, or in no orbital, as between the atoms. Most metals' empty p shells aren't projected on, so their neighbours' counts and shares take in part of that weight.", "The empty d shell of Ba is projected on for the shares, and not for the counts.", "The d shell of Ba is wide enough to take in part of the neighbours' states, so its weight at the Fermi level can be too high.", "These states are calculated without spin–orbit coupling, which would split Ba 5p and Sb 5p."], "values": {"filled_shells": {"Ba 5p": {"electrons_per_atom": 6.0, "centre_eV": -13.77, "lower_mark_eV": -14.0, "upper_mark_eV": -13.2}, "Ni 3d": {"electrons_per_atom": 9.0, "centre_eV": -1.66, "lower_mark_eV": -2.8, "upper_mark_eV": -0.7}, "Sb 5s": {"electrons_per_atom": 1.7, "centre_eV": -9.23, "lower_mark_eV": -10.6, "upper_mark_eV": -6.6}, "Sb 5p": {"electrons_per_atom": 4.2, "centre_eV": -2.48, "lower_mark_eV": -4.8, "upper_mark_eV": -0.6}}, "states_at_the_fermi_level_per_eV_per_atom": 0.5, "mean_states_per_eV_per_atom_in_ranges_from_the_fermi_level": {"−1.5 to 0 eV": 1.05, "−0.3 to 0 eV": 0.51, "0 to 0.3 eV": 0.57, "0 to 1.5 eV": 0.38}, "shares_at_the_fermi_level_percent": {"Sb 5p": 40, "Ni 3d": 31, "Ba 5d": 21, "Sb 5s": 2, "the rest": 6}, "states_at_the_fermi_level_per_eV_per_atom_of_its_element": {"Ba 5d": 0.31, "Ni 3d": 0.71, "Sb 5s": 0.019, "Sb 5p": 0.46}}, "structure": {"cell": {"a": 17.739, "b": 4.534, "c": 7.761, "beta": 114.23}, "sites": [["Ba", "2a", 0, 0, 0], ["Ba", "4i", 0.1468, 0, 0.5945], ["Ni", "4i", 0.3355, 0, 0.0438], ["Sb", "4i", 0.207, 0, 0.1161], ["Sb", "4i", 0.48, 0, 0.3039]], "relaxed_in": "r²SCAN+rVV10", "starting_structure": "a calculated one from the Alexandria database"}, "ground_state": {"method": "r²SCAN+rVV10", "program": "our DFT code", "energy_above_hull_meV_per_atom": 114, "magnetic_order": "none"}, "notes_on_the_results": {"notes": ["Within 1.5 eV of the Fermi level the density of states, per eV and atom and averaged over about 0.1 eV, is highest (1.96) at −1.30 eV. It stays above half of that from −1.63 to −0.83 eV, which reaches beyond those 1.5 eV. Within 1.5 eV of the Fermi level it is lowest (0.20) at +1.30 eV."]}, "run_times": {"this_property": ["Our DFT code, r²SCAN+rVV10 single point with density of states, 2 runs (9 atoms, 320 k-points, 2,250-point k-mesh for the density of states): 57 to 97 s each on 16 vCPUs.", "Of these, the runs added for the analysis of the shells (methods run: r²SCAN+rVV10) used 15 vCPU-minutes.", "Of these, the runs added for the analysis of the Fermi level (methods run: r²SCAN+rVV10) used 26 vCPU-minutes.", "A calculation may also rest on runs that weren't added for it."]}}